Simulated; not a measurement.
{"formula": "Ca2RuSnN", "space_group": "P4/mmm", "property": "magnetic moments under pressure", "method": {"name": "r²SCAN, from cells of slightly less and more volume with the shape and atoms relaxed, at 0 K", "program": "dft", "known_error": "In our tests of r²SCAN on three strongly magnetic metals, the net moment's fall with pressure was within 12% of the measured one in two of them, but three times too small in YFe₂, and in 29 crystals whose d ln m/d ln V was 1 or more, another meta-GGA found no magnetic order in half, and typically differed by a factor of two in the rest."}, "notes": ["The values leave out spin–orbit coupling.", "The remaining notes are on the crystal's structure and ground state.", "The magnetic orders were compared without spin–orbit coupling, which is strong on Ru, and can change which is lowest."], "caution": "The crystal's structure or ground state is in some doubt; see the notes after the results.", "values": {"log_moment_slope_with_log_volume": 5.78, "hydrostatic_bulk_modulus_GPa": 65.6}, "structure": {"cell": {"a": 5.056, "c": 3.848}, "sites": [["Ca", "2e", 0, 0.5, 0.5], ["Ru", "1a", 0, 0, 0], ["Sn", "1c", 0.5, 0.5, 0], ["N", "1b", 0, 0, 0.5]], "relaxed_in": "r²SCAN", "starting_structure": "a calculated one from the Alexandria database"}, "ground_state": {"method": "r²SCAN", "program": "dft", "energy_above_hull_meV_per_atom": 121, "magnetic_order": "antiferromagnetic"}, "notes_on_the_results": {"notes": ["With 2% less and more volume (steps of 0.02 in ln V), and the shape and atoms relaxed, in the same magnetic order, the pressure changes by +1.36 and −1.27 GPa, which is a bulk modulus of 65.6 GPa. Each 1% of volume changes a by 0.48% and c by 0.04%.", "The integral of the spin density's size, which is 0.19 μB per atom, changes by −12.93% when squeezed and by +10.18% when stretched, so d ln m/d ln V is 5.78.", "The remaining notes are on the crystal's structure and ground state.", "Only some starts reach its moments, and DFT often gives such a metal moments that the real one lacks, so this one's may not be real."]}, "run_times": {"this_property": ["r²SCAN relaxation in a fixed cell, 6 runs (10 atoms, 480 k-points, spin-polarised, 1 step): 21 to 34 s each on 16 vCPUs (Intel Xeon), summing to 2.8 min."]}}